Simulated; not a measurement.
{"formula": "Fe3Co3Ga2", "space_group": "Pmmm", "property": "optical response and colour of a metal", "method": {"name": "r²SCAN", "program": "dft", "known_error": "In our tests on 21 metals, its reflectance near 633 nm missed the measured one by 4 percentage points in the median, but by 19 to 28 in copper, TiN and AuAl₂, and in an earlier test by 38 in VN."}, "notes": ["The spectrum is that of independent particles, without local fields or spin–orbit coupling. The free electrons' damping isn't calculated, but taken as 0.1 eV. The transitions between bands are smeared by 0.1 eV, and their lifetimes, which would smooth peaks and dips, are left out.", "A reflectance is a flat surface's at normal incidence, and the colour is that of its mirror reflection in daylight. They and ε are means over polarisations. The film is free-standing and has that mean ε, and the sunlight is AM1.5G. The sphere is far smaller than the wavelength, and a value for a range is a mean over photon energy.", "These are the figures of the magnetic order that is given, and can change much with that order. The plasma energy and colour can be far off if the moments are false.", "The lowest plasmon is taken as the first energy at which ε₁ rises through zero with an ε₂ under 2, or under 5 if that zero is sharp. The strongest peak of energy loss can lie far higher. Over 8 eV ε₁ often grazes zero, so the plasmon can be many eV wide, and another zero could have counted. Its energy hasn't been tested against measurement.", "The remaining notes are on the crystal's structure and ground state.", "r²SCAN puts the magnetic metals Cr, Fe and Co too low in energy beside many of their compounds, so one that has been made can seem unstable, most of all where that element is among its competing phases.", "r²SCAN can give a metal moments that are too large, or that the real one lacks, and can choose the wrong order."], "structure": {"cell": {"a": 3.953, "b": 3.998, "c": 5.942}, "sites": [["Fe", "1a", 0, 0, 0], ["Fe", "2s", 0.5, 0, 0.2529], ["Co", "1c", 0, 0, 0.5], ["Co", "1f", 0.5, 0.5, 0], ["Co", "1h", 0.5, 0.5, 0.5], ["Ga", "2r", 0, 0.5, 0.2575]], "relaxed_in": "r²SCAN", "starting_structure": "a calculated one from the Alexandria database"}, "values": {"unscreened_plasma_energy_of_free_electrons_eV": 4.9, "least_unscreened_plasma_energy_over_polarisations_eV": 4.57, "polarisation_of_plasmon_and_onset": "along a", "lowest_plasmon_eV": 16.72, "interband_onset_eV": null, "reflectance_percent": {"450 nm": 51, "550 nm": 55, "633 nm": 57, "650 nm": 57}, "permittivity_at_633_nm": {"ε1": -2.2, "ε2": 22}, "interband_ε2": {"0.5 eV": 41, "0.75 eV": 52, "1 eV": 45, "1.25 eV": 24, "1.5 eV": 22, "2 eV": 21, "3 eV": 14, "5 eV": 6.9}, "plasmonic_quality_−ε1/ε2_at_633_nm": 0.1, "colour_CIELAB": {"L*": 79, "a*": 0, "b*": 4, "C*": 4}, "sunlight_absorbed_by_an_opaque_piece_percent": 39, "daylight_through_a_10_nm_film_percent": 23, "width_of_hyperbolic_range_eV": 0.0, "absorption_of_a_small_sphere_in_water_um2_per_um3": {"400 to 700 nm": 15, "700 to 1350 nm": 5.3}, "mean_interband_ε2_from_800_to_2500_nm": 38}, "ground_state": {"method": "r²SCAN", "program": "dft", "energy_above_hull_meV_per_atom": 61, "magnetic_order": "ferromagnetic"}, "notes_on_the_results": {"notes": ["The free electrons' plasma energy is 4.90 eV (5.1 along a, 5.0 along b and 4.6 along c). The plasmon is given for light polarised along a, where the crystal conducts best. That polarisation's ε₁ first rises through zero at 1.61 eV, but with an ε₂ of 21 that is too damped to count as a plasmon. The lowest zero that is sharp, or has little loss, is the plasmon at 16.72 eV.", "Up to 8 eV, the mean ε₂ of the transitions between bands has a local peak of 54 at 0.8 eV. For light polarised along a, the ε₂ of the transitions between bands is already over 1 at 0.3 eV, the lowest energy that is looked at, so no onset is given. A clear window, in which it stays under 1 just above the plasmon, is looked for only where the plasmon lies under 5 eV.", "At 633 nm, by axis, ε is 1.3 + 22i along a, −4.5 + 23i along b and −3.6 + 21i along c. Depending on the polarisation, it reflects 54% along a, 60% along b and 58% along c, a contrast of 6 points.", "The absorption of a small sphere of it in water has no strong, clear peak between 0.5 and 5 eV, but rises to 65 μm² per μm³ by 5 eV. The sphere's plasmon needs ε₁ near −3.5 and a small ε₂.", "From 4.72 eV to 5.90 eV, ε₁ is negative for one polarisation and positive for another, and that is the widest of several such stretches. But to count as hyperbolic it has to be larger in size than ε₂ in both, and no such range is 0.05 eV wide. Within that stretch it comes nearest at 4.96 eV, where ε is −1.4 + 7.3i along a, −0.96 + 7.2i along b and 0.59 + 6.6i along c."]}, "run_times": {"this_property": ["r²SCAN single point with independent-particle optics (8 atoms, 972 k-points, 61 empty bands, spin-polarised): 42 min on 16 vCPUs (AMD EPYC)."]}}